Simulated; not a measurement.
{"formula": "Mg", "space_group": "P6_3/mmc", "property": "the optical frequencies, with the atoms that move in each", "method": {"name": "lattice dynamics at Γ, starting from the crystal as relaxed in B3LYP", "program": "our DFT code", "run_in": "B3LYP", "as_run": ["Our DFT code calculated the vibrations at Γ from displacements in B3LYP, for the relaxed crystal. No second code here has checked a metal's vibrations in a hybrid."], "in_general": "The harmonic frequencies at the zone centre of the primitive cell are calculated in the ground state's own method and magnetic order, for a metal or an insulator. They leave out the longitudinal shift, anharmonicity and the rest of the zone, so they can't show that a crystal is stable. Against 15 or more crystals' measurements, r²SCAN's and HSE06's highest frequency was typically 2 or 3% off, more if soft. Our DFT code gives the force constants, or VASP the forces on displaced atoms, from which our own scripts take them. The scripts impose the crystal's symmetry and the acoustic sum rule, and find the modes."}, "notes": ["Our DFT code calculated the vibrations at Γ from displacements in B3LYP, for the relaxed crystal. No second code here has checked a metal's vibrations in a hybrid."], "values": {"lowest_optical_vibration_at_Γ_in_cm⁻¹": 127, "highest_vibration_at_Γ_without_the_longitudinal_shift_in_cm⁻¹": 244}, "structure": {"cell": {"a": 3.222, "c": 5.11}, "sites": [["Mg", "2c", "1/3", "2/3", 0.25]], "relaxed_in": "B3LYP", "starting_structure": "a measured one from the Crystallography Open Database"}, "notes_on_the_results": {"notes": ["Optical vibrations at Γ in cm⁻¹: 127 (×2), 244.", "The root mean square of all the frequencies at Γ, with the three acoustic ones as zero, is 124 cm⁻¹."]}, "run_times": {"this_calculation": ["Our DFT code, B3LYP finite-difference Γ-point phonons with their ground state (2 atoms, 5,200 k-points): 4.0 min on 32 vCPUs (Intel Xeon).", "Our DFT code, r²SCAN single point with band energies (2 atoms, 1,152 k-points, bands at 326 k-points): 3 s on 4 vCPUs (AMD EPYC).", "Together these used 2.1 vCPU-hours."]}}